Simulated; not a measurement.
{"property": "adsorption energy", "adsorbate": "CF2", "adsorbate_name": "difluorocarbene", "adsorbate_formula": "CF2", "surface": "θ-TaN(0001), with a full layer of NH in the places of the next N", "series": ["Adsorption of CF2 on NHx-ended nitrides, changing the nitride"], "definition": "The energy of the slab with one adsorbate, less those of the relaxed clean slab and the free adsorbate, so that a negative one means binding. It has no zero-point, thermal or spin–orbit term.", "method": "Plane-wave PAW DFT, with a dipole correction and Gaussian smearing of 0.2 eV, extrapolated to none. r²SCAN+rVV10 relaxed the slabs at a cutoff of 570 eV with a shifted 2×2 mesh, and their energies are single points with a shifted 3×3 mesh. rev-vdW-DF2 and vdW-DF2 each relaxed the lowest structure and its references again, with no search of its own (so a looser form may be lower in it) and with the slab scaled to its own lattice, at 510 eV (570 for vdW-DF2). The free adsorbate is in a box, at Γ with 0.01 eV of smearing. The DFT code's cutoffs are the middle of a smooth edge, and its single points have its search for lower electronic states. The slab's runs have no spin.", "slab": "The slab was cut from the bulk crystal, with 7 atomic layers, and Ta outermost on both sides. The lowest 3 are held at the bulk's places. Its cell has 48 Ta, 48 N and 12 H, and one adsorbate on one side, which is 1.12 per nm².", "search": "The learned potential PET-MAD with D3 and another learned potential proposed poses from 208 starts and 24 further moves. DFT took a few steps in 9 trials, and went on to relax 2. The search was for the whole molecule, and didn't look for its reactions, whose products may lie much lower. Starts were put in contact, so a barrier may lie between the gas and a structure here.", "known_errors": "This sort of face wasn't checked against measurements. On others r²SCAN+rVV10 mostly bound small adsorbates too strongly, with mean errors of 23% for atoms, radicals and CO on bare metals, 31% for other molecules there and 41% on bare conducting compounds. Against the RPA on its own structures, on Cu, Ru, Mo and TiN, r²SCAN+rVV10 bound molecules more strongly by 0.42 eV on average (44%, in 38 cases), and atoms and radicals by 0.45 eV (12%, in 17). rev-vdW-DF2 did so by 21% and 13%. In 70 random cases, two searches that were at least as thorough as this one differed by over 0.05 eV in five (by up to 1.2 eV, or about 50%), and in a sixth only one of them found a minimum with the molecule whole. So a lower structure is missed in a few per cent or more. In 25 cases, 1.3 to 2 times the area moved the energy by 0.02 eV on average (1%), and 0.19 at most. On ten metallic faces two more held layers moved CO's and O's energies by 0.06 eV on average (2%), and by 0.13 at most.", "notes": ["θ-TaN has the structure of WC, and isn't the usual hexagonal phase, ε. Barrier films are mostly cubic or amorphous. The full, ordered layer is an idealised ending."], "adsorption_energy_eV": {"r²SCAN+rVV10": -2.06, "rev-vdW-DF2": -1.72, "vdW-DF2": -1.24}, "agreement": "The 3 functionals agree on the sign. They span 0.82 eV, or 40% of r²SCAN+rVV10's value.", "lower_product_from_another_start": {"about": "So in r²SCAN+rVV10 the whole adsorbate is at best metastable. The barrier to this wasn't calculated and may be high, and other products may lie lower.", "binding": "It has become CHF2 (with H from the slab, bonded to the surface's N). Within the slab 1 N–H bond opened.", "energy_from_the_same_zero_eV": {"r²SCAN+rVV10": -3.35, "rev-vdW-DF2": -3.14, "vdW-DF2": -2.83}}, "in_r²SCAN+rVV10": {"geometry": {"about": "A bond here is a distance within 0.4 Å of the sum of two covalent radii, or 0.3 Å with H.", "binding": "Its C is bonded to 1 N of the surface. Within the slab 1 N–H bond opened and 1 N–H bond formed.", "bonds_to_the_surface": {"adsorbate C (which had bonds to 2 F) to surface N (which had bonds to 1 H and 3 Ta)": {"ang": [1.25], "bond_index_ICOBI": [1.69]}}, "height_of_its_lowest_C_over_the_outermost_N_ang": 1.33, "its_most_changed_bonds_free_and_adsorbed_ang": {"C–F": [[1.305, 1.333], [1.305, 1.327]]}, "angles_free_and_adsorbed_deg": {"at its bonded C": [[104.5], [105.8]]}, "largest_move_in_the_slab_but_for_H_ang": {"N": 0.25}, "shortest_distance_to_its_periodic_images_ang": 8.33}, "parts_of_the_energy_eV": {"straining_the_slab": 2.24, "straining_the_adsorbate": 0.04, "joining_the_two_in_those_shapes": -4.34}, "rVV10's_term_within_the_whole_eV": -0.24, "bader_charges_e": {"net_on_the_adsorbate's_atoms": 0.76, "at_its_closest_bonds_before_and_after": {"adsorbate C (which had bonds to 2 F)": [1.37, 2.1], "surface N (which had bonds to 1 H and 3 Ta)": [-1.43, -1.54]}}, "dipole_of_the_free_adsorbate_debye": 0.68, "work_function_clean_and_covered_eV": [2.97, 2.89], "vibrations": {"about": "Harmonic and unscaled. The slab is fixed but for atoms bonded to the adsorbate (unless 6.5 or more times as heavy as their partner), so some modes are partly the slab's. The zero-point change is with all of it fixed. The adsorbed list has only modes with over 12% of their kinetic energy on the adsorbate. Modes against the surface are rough, and those under 100 cm⁻¹ aren't listed.", "free_per_cm": [1214, 1086, 669], "adsorbed_per_cm": [1701, 1144, 944, 666, 616, 578, 395, 299, 221, 126], "change_of_zero_point_energy_on_adsorption_eV": 0.13}, "structure": {"about": "In Å, from the slab's nearest atom, with z along the outward normal.", "cell_ang": [[10.15, 0.0, 0.0], [-5.075, 8.79, 0.0], [0.0, 0.0, 28.0]], "adsorbate": ["C -0.17 0.33 1.19", "F 0.64 1.06 1.95", "F -1.16 -0.07 1.99"], "nearest_atoms_of_the_slab": ["N 0.00 0.00 0.00", "H 2.53 1.61 0.82", "H -2.83 0.83 0.63", "H -2.66 -1.47 0.84", "H -0.03 3.13 0.84", "N 2.49 1.58 -0.18", "N -2.63 -1.35 -0.17", "N -2.53 1.62 0.05", "Ta -0.91 1.59 -1.39", "N -0.06 3.05 -0.17", "H -2.55 2.42 0.70", "H 2.50 -1.35 0.84", "H -0.09 -2.83 0.84", "Ta 1.64 0.12 -1.41", "Ta -0.94 -1.36 -1.40", "N 2.48 -1.36 -0.17", "N -0.08 -2.83 -0.17"]}}, "as_the_other_functionals_relaxed_it": {"rev-vdW-DF2": {"lattice_longer_by_percent": 0.3, "bond_from_its_C_to_N_ang": 1.25}, "vdW-DF2": {"lattice_longer_by_percent": 2.7, "bond_from_its_C_to_N_ang": 1.25}}, "orbital_levels_from_the_vacuum_eV": {"about": "An empty level within 1.2 eV of the vacuum is left out.", "r²SCAN+rVV10": {"free_adsorbate": {"highest_filled": -7.59, "lowest_empty": -3.33}}}, "runs_below": "They are those on the slab with its adsorbate, and any that ran out of memory. The references' had like inputs, and are left out with their warnings. The first steps were stopped after six on purpose, which the DFT code can call a failure.", "run_times": ["relaxations with a learned potential, and not DFT (111 atoms): 12 s on one shared H100.", "search for poses with the learned potential PET-MAD-S 1.6.0 and D3 (111 atoms): 659 s on 16 vCPUs (AMD EPYC).", "r²SCAN+rVV10 first steps from several poses in the DFT code, 3 runs (111 atoms): 305 to 1,352 s each on 8 vCPUs (AMD EPYC).", "r²SCAN+rVV10 relaxation (111 atoms): 190 s on 8 vCPUs (AMD EPYC).", "r²SCAN+rVV10 forces at displaced structures, for vibrations, in the DFT code (111 atoms): 2,734 s on 8 vCPUs (AMD EPYC).", "run in the DFT code that needed more memory, 2 runs: 899 to 1,082 s each on 8 vCPUs (AMD EPYC).", "r²SCAN+rVV10 single point (111 atoms): 652 s on 16 vCPUs (AMD EPYC).", "r²SCAN+rVV10 single point (111 atoms): 845 s on 8 vCPUs (AMD EPYC).", "rev-vdW-DF2 relaxation, 2 runs (111 atoms): 197 to 232 s each on 8 vCPUs (AMD EPYC).", "rev-vdW-DF2 single point, 2 runs (111 atoms): 176 to 201 s each on 8 vCPUs (AMD EPYC).", "vdW-DF2 relaxation, 2 runs (111 atoms): 271 to 529 s each on 8 vCPUs (AMD EPYC).", "vdW-DF2 single point, 2 runs (111 atoms): 255 to 337 s each on 8 vCPUs (AMD EPYC)."]}